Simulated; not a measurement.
{"formula": "Y2IrAu3Ga4", "space_group": "P-4m2", "property": "orbital make-up of the electronic states", "method": {"name": "r²SCAN, with Löwdin's projections of the states", "program": "our DFT code", "known_error": "In our tests on 61 crystals, our DFT code and VASP agreed within 0.05 eV on a centre and 1 point on a share nine times in ten, but another choice of orbitals often changes a share by 10 to 60% of itself, and typically moves a centre by 0.1 eV, or by 0.3 for an early metal's d and 0.7 for a metal's p."}, "notes": ["Our DFT code projects the states on free atoms' orbitals, made orthogonal by Löwdin's method, and our own script averages over energy, so counts and shares are approximate.", "A shell's centre is the mean energy of the middle 80% of its filled states, over all its element's atoms, and its marks are the means around their 10% and 90% points. Its count includes its share of the bonds, so a formally empty shell has one too.", "Energies are from the Fermi level, and states are counted down to −12 eV, or −17 for Y 4d, Ga 4s and Ga 4p. A shell may have gaps between its marks, so its centre is a mean and needn't be a level. Weight in a distant band can pull a mark far out, and the centre too.", "Densities of states are of both spins, and are converged to about 5%, except beside narrow peaks and in dips. Those at the Fermi level are averaged over about 0.1 eV, so beside a steep edge they take in its tail.", "The rest of the states lies in shells that aren't named, such as most elements' outer s, or in no orbital, as between the atoms. Most metals' empty p shells aren't projected on, so their neighbours' counts and shares take in part of that weight.", "The d shell of Y is wide enough to take in part of the neighbours' states, so its weight in the filled states and at the Fermi level can be too high.", "These states are calculated without spin–orbit coupling, which would split Au 5d and Ir 5d."], "values": {"filled_shells": {"Y 4d": {"electrons_per_atom": 2.0, "centre_eV": -2.66, "lower_mark_eV": -7.2, "upper_mark_eV": -0.3}, "Ir 5d": {"electrons_per_atom": 8.1, "centre_eV": -2.79, "lower_mark_eV": -5.3, "upper_mark_eV": -1.3}, "Au 5d": {"electrons_per_atom": 9.5, "centre_eV": -5.63, "lower_mark_eV": -6.7, "upper_mark_eV": -4.0}, "Ga 4s": {"electrons_per_atom": 1.2, "centre_eV": -7.06, "lower_mark_eV": -9.8, "upper_mark_eV": -2.0}, "Ga 4p": {"electrons_per_atom": 2.4, "centre_eV": -3.57, "lower_mark_eV": -7.5, "upper_mark_eV": -0.6}}, "states_at_the_fermi_level_per_eV_per_atom": 0.43, "mean_states_per_eV_per_atom_in_ranges_from_the_fermi_level": {"−1.5 to 0 eV": 0.44, "−0.3 to 0 eV": 0.4, "0 to 0.3 eV": 0.47, "0 to 1.5 eV": 0.4}, "shares_at_the_fermi_level_percent": {"Y 4d": 37, "Ga 4p": 31, "Ir 5d": 13, "Au 5d": 7, "Ga 4s": 3, "the rest": 8}, "states_at_the_fermi_level_per_eV_per_atom_of_its_element": {"Y 4d": 0.79, "Ir 5d": 0.57, "Au 5d": 0.11, "Ga 4s": 0.031, "Ga 4p": 0.33}}, "structure": {"cell": {"a": 4.13, "c": 11.083}, "sites": [["Y", "2g", 0, 0.5, 0.2408], ["Ir", "1a", 0, 0, 0], ["Au", "1b", 0.5, 0.5, 0], ["Au", "2g", 0, 0.5, 0.6437], ["Ga", "1c", 0.5, 0.5, 0.5], ["Ga", "1d", 0, 0, 0.5], ["Ga", "2g", 0, 0.5, 0.8676]], "relaxed_in": "r²SCAN", "starting_structure": "a calculated one from the Alexandria database"}, "ground_state": {"method": "r²SCAN", "program": "our DFT code", "energy_above_hull_meV_per_atom": 67, "magnetic_order": "none"}, "notes_on_the_results": {"notes": ["Within 1.5 eV of the Fermi level the density of states, per eV and atom and averaged over about 0.1 eV, is highest (0.52) at +0.30 eV. Within 1.5 eV of the Fermi level it is lowest (0.28) at +1.25 eV."]}, "run_times": {"this_property": ["Our DFT code, r²SCAN single point with density of states (10 atoms, 324 k-points, 1,536-point k-mesh for the density of states): 40 s on 16 vCPUs (AMD EPYC)."]}}